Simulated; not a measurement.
{"formula": "BeZnGe2As4", "space_group": "I-4", "property": "core-level binding energy in X-ray photoemission", "of": {"line": "As 3d5/2"}, "method": {"name": "HSE06 without the valence electrons' spin–orbit coupling, with a core electron taken out of one atom in a supercell of 64 atoms, and the valence electrons relaxed (ΔSCF)", "program": "dft", "known_error": "In our tests without moments, this calculation in HSE06 put 15 measured lines of elements past Ti too low by 0.4 to 2.8 eV, so only differences between one element's crystals should be set against measurements."}, "notes": ["The hole leaves the supercell charged. The DFT code adds 0.15 eV for its periodic images, with the electrons' permittivity of 12.1 to 12.3 that it gives in r²SCAN.", "Counted from the valence band's top, an energy tells as much of that top as of the atom's charge, and a spectrum that is counted from the Fermi level would lie higher.", "The energies are the calculation's own, with no measured line to set their scale. In the supercell, the DFT code's search for a lower state of the electrons was off. Satellites, vibrations and surfaces are left out."], "structure": {"cell": {"a": 5.53, "c": 11.049}, "sites": [["Be", "2a", 0, 0, 0], ["Zn", "2c", 0, 0.5, 0.25], ["Ge", "2b", 0, 0, 0.5], ["Ge", "2d", 0, 0.5, 0.75], ["As", "8g", 0.2363, 0.2369, 0.12]], "relaxed_in": "r²SCAN", "starting_structure": "a calculated one from the Open Quantum Materials Database"}, "values": {"binding_energy_from_the_valence_band_top_eV": 40.3, "counted_from": "the valence band's top"}, "ground_state": {"method": "r²SCAN", "program": "dft", "energy_above_hull_meV_per_atom": 9, "magnetic_order": "none"}, "notes_on_the_results": {"notes": ["The same calculation in plain r²SCAN gives 41.40 eV. Part of that difference is the core's own, and alike in all of the element's crystals.", "The remaining notes are on the crystal's structure and ground state.", "At its size, the gap in r²SCAN is typically 20 to 40% too narrow, by our tests, and can be under half the real one."]}, "run_times": {"this_property": ["HSE06 single point (8 atoms, 72 k-points): 22 s on 16 vCPUs (AMD EPYC).", "r²SCAN DFPT permittivity and Born charges with their ground state (8 atoms, 200 k-points, 10×10×10 k-mesh for the density and further k-points of its own for the field's response): 89 s on 16 vCPUs (AMD EPYC).", "pydefect, image-charge correction: 1 s on 4 vCPUs (Intel Xeon).", "HSE06 ΔSCF core-level binding energy from a ground state and a spin-polarised core-hole run (64 atoms, 9 k-points): 1.8 h on 32 vCPUs (Intel Xeon).", "r²SCAN single point (8 atoms, 72 k-points): 9 s on 4 vCPUs (AMD EPYC).", "r²SCAN ΔSCF core-level binding energy from a ground state and a spin-polarised core-hole run (64 atoms, 9 k-points): 4.1 min on 16 vCPUs (AMD EPYC).", "Together these used 60 vCPU-hours."]}}